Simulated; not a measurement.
{"film": "amorphous In–Ga–Zn oxide (In:Ga:Zn = 5:1:3)", "defect": "one added H", "method": "Plane-wave PAW DFT in VASP 6.6.1, with the potentials In_d, Ga_d_GW, Zn, O and H, at 450 eV, in a periodic amorphous cell of about 72 metal atoms, made self-consistent at the one k-point (¼, ¼, ¼). Each run begins with a rough one in PBEsol, which in a charged cell gives a BRMIX warning, as it starts from neutral atoms. Every run is a single point at a structure that r²SCAN relaxed in our DFT code, in a cell that a learned potential had quenched. A defect's structure is a minimum from a search about one site. It needn't be the lowest there, nor its charge the stable one. The cell has one defect for about 100 O, and a uniform background cancels any charge. Its O are matched to the perfect film's by the least movement, which also names any vacant site, and a distance from the defect is from the nearest of that site and its H. The O K edge is the absorption of X-rays by one O's 1s electron, in the dipole approximation, as the mean of three polarisations. The cell is made self-consistent, without spin, with a whole 1s electron or half of one taken from that O and from the cell, in the meta-GGA r²SCAN or LAK. With that density held, the empty levels are found at four special k-points. A line's energy is its level, plus the cost in total energy of the whole hole in the same functional, plus one constant for each method, which puts crystalline ZnO's highest peak at 537.6 eV, the median of seven published spectra, which span 1.1 eV. Lines are Gaussians, 1 eV wide at half height, and there are no vibrations or excitations of a second electron. Everything is for 528 to 548 eV. The edge is where the cross-section first reaches 0.25 Mb, the mean energy is weighted by it, and a peak is a maximum that stands out by 3% of the highest. An initial-state shift is the depth of r²SCAN's 1s level with no hole, less the mean in the perfect cell. For that, the levels of the half of the atoms that lie furthest from the defect are aligned with the perfect cell's. The O is the hydroxyl's, or at a vacancy the one within 4 Å whose level the vacancy changes most, up or down. It's compared with the O at the same site of the perfect film. A film's spectrum would be the mean over all its O. The initial-state shifts aren't corrected for the charged defect's periodic images or background. In, Ga and Zn count as bonded to O within 2.65, 2.35 and 2.5 Å, and to H within 2.45, 2.2 and 2.25, and H to O within 1.3.", "film's_making": "The film is modelled by 6 cubic, periodic and stoichiometric cells of 168 atoms, with no surface and no hydrogen of their own. A learned potential cooled each from a melt, at 10 K/ps from 1,900 to 700 K, at no pressure. 2 more of this film's cells were dropped for beginning to crystallise. r²SCAN relaxed the cells to zero pressure, though a cube keeps a shear stress of about 1 GPa, and aged them: it put a vacancy (neutral, and +2) or a proton at each O, or a hydride beside each metal atom, relaxed, undid that and relaxed again, and kept any form that was over 0.04 eV lower with no O–O or metal–metal bond. A wider search can still find lower ones. A sputtered or ALD film isn't made so, and its structure may differ.", "known_errors": "At three sites in r²SCAN with a whole hole, a 3×3×3 mesh in place of the four k-points changed the cross-section by 1% on average, and moved the edge and peaks by at most 0.1 eV, though a faint peak can come or go. No larger cell was tried, and no second code has repeated a spectrum.", "lab_check": "Six measured peaks of crystalline β-Ga₂O₃, In₂O₃ and Mg(OH)₂ were compared with our nearest ones. On the scale that we had fixed beforehand, from the highest peaks of ZnO and MgO, r²SCAN's with a whole hole were 1.0 eV off on average, or 30% of the peaks' spacing, which misses our bar of 15%. That matched different peaks of MgO, so after seeing the spectra we set the scale here on ZnO alone. On it the miss is 0.5 eV (15%) with a whole hole in either functional, which is no fresh test. Half a hole does as well on the oxides, but gives no separate first peak in the hydroxide. The heights weren't checked, and we found no measured spectrum of a film like these or of a defect.", "series": "O K edges: added H atoms in amorphous In–Ga–Zn oxide (In:Ga:Zn = 5:1:3)", "cell": {"name": "cell 1, site 118", "atoms_with_no_defect": "In40 Ga8 Zn24 O96", "side_Å": 12.89, "film's_density_g/cm³": 6.31}, "charge": "+1", "hydrogen_is": "a hydroxyl", "atoms_within_4_Å_of_the_defect_or_described_below,_by_their_numbers_in_this_cell,_xyz_in_Å": "H 168: 0.00 0.00 0.00; O 137: -0.76 -0.60 0.08; O 102: 2.02 -0.88 -0.54; Zn 59: -0.14 -1.70 1.66; O 101: 1.16 2.14 -0.56; In 9: -1.75 -0.31 -2.07; O 125: -0.54 1.46 2.25; Ga 40: 2.41 0.88 -1.03; In 6: -2.32 0.59 1.41; O 84: -2.53 1.35 -0.58; Zn 49: 0.81 2.53 1.31; Ga 43: 1.33 -1.94 -1.83; O 96: 0.12 -1.00 -2.88; O 118: 1.66 -1.26 2.24; O 79: -0.93 1.60 -2.84; O 83: -1.94 -1.33 2.62; Zn 57: -1.42 -3.25 -0.47; In 17: 1.22 0.52 3.40; O 136: -2.64 -2.08 -1.46; O 121: 0.38 -3.44 -1.29; O 100: -0.44 -3.60 1.29; O 74: 2.48 1.90 2.30; In 35: 3.53 -1.37 0.93; O 154: 2.59 0.71 -2.84; In 24: -1.95 3.05 -1.64", "O": "atom 137", "is": "a hydroxyl's O", "neighbours_(and_how_many_O_each_metal_has)": "Zn at 2.03 Å (4 O), In at 2.36 Å (6 O), In at 2.39 Å (6 O); H at 0.969 Å", "from_the_defect_Å": 0.97, "in_the_perfect_film": "Zn at 1.86 Å (4 O), In at 2.12 Å (5 O), In at 2.20 Å (6 O), Zn at 2.28 Å (5 O)", "moved_from_there_Å": 0.49, "initial-state_shift_in_r²SCAN_eV": 0.9, "of_which_the_change_from_the_perfect_film_eV": 1.02, "absorption_in_the_perfect_film": {"cross-section_in_Mb_at_every_0.5_eV_from_528_eV": {"r²SCAN, whole hole": "0.00 0.00 0.00 0.00 0.01 0.03 0.08 0.19 0.36 0.56 0.73 0.83 0.99 1.11 0.96 0.68 0.55 0.55 0.64 0.73 0.74 0.72 0.66 0.56 0.49 0.51 0.53 0.52 0.46 0.38 0.35 0.34 0.34 0.37 0.38 0.35 0.34 0.37 0.41 0.40 0.41", "r²SCAN, half a hole": "0.00 0.00 0.00 0.01 0.03 0.07 0.14 0.25 0.38 0.54 0.65 0.78 1.01 1.20 1.09 0.80 0.67 0.73 0.81 0.83 0.84 0.86 0.80 0.69 0.67 0.68 0.69 0.66 0.55 0.47 0.43 0.40 0.41 0.44 0.43 0.39 0.42 0.45 0.44 0.46 0.49", "LAK, whole hole": "0.00 0.00 0.00 0.00 0.01 0.03 0.09 0.21 0.38 0.56 0.73 0.86 1.02 1.09 0.87 0.62 0.53 0.54 0.63 0.69 0.70 0.69 0.62 0.51 0.46 0.49 0.52 0.50 0.45 0.37 0.35 0.35 0.34 0.36 0.36 0.34 0.33 0.37 0.40 0.39 0.39"}, "peaks_in_eV_(and_Mb)": {"r²SCAN, whole hole": "534.5 (1.11), 537.8 (0.74), 541.0 (0.53), 544.9 (0.38)", "r²SCAN, half a hole": "534.6 (1.21), 538.5 (0.86), 544.7 (0.44)", "LAK, whole hole": "534.4 (1.10), 537.9 (0.70), 541.0 (0.52)"}, "edge_eV": {"r²SCAN, whole hole": 531.69, "r²SCAN, half a hole": 531.52, "LAK, whole hole": 531.64}, "mean_energy_eV": {"r²SCAN, whole hole": 538.54, "r²SCAN, half a hole": 538.71, "LAK, whole hole": 538.5}}, "absorption_with_the_defect": {"cross-section_in_Mb_at_every_0.5_eV_from_528_eV": {"r²SCAN, whole hole": "0.00 0.00 0.00 0.00 0.00 0.00 0.00 0.00 0.02 0.07 0.16 0.33 0.61 0.97 1.22 1.27 1.18 1.06 1.01 0.91 0.78 0.78 0.81 0.82 0.84 0.72 0.57 0.48 0.45 0.44 0.42 0.35 0.28 0.24 0.23 0.24 0.27 0.30 0.34 0.35 0.36", "r²SCAN, half a hole": "0.00 0.00 0.00 0.00 0.00 0.00 0.00 0.01 0.04 0.09 0.17 0.26 0.41 0.58 0.75 0.86 0.91 1.01 1.11 1.08 1.04 1.07 1.10 1.13 1.08 0.96 0.82 0.73 0.71 0.67 0.55 0.42 0.33 0.29 0.27 0.29 0.31 0.36 0.37 0.37 0.39", "LAK, whole hole": "0.00 0.00 0.00 0.00 0.00 0.00 0.00 0.01 0.03 0.08 0.17 0.34 0.64 1.00 1.27 1.29 1.17 1.02 0.97 0.89 0.75 0.73 0.76 0.76 0.79 0.72 0.58 0.48 0.44 0.43 0.42 0.36 0.29 0.24 0.23 0.24 0.26 0.29 0.33 0.35 0.34"}, "peaks_in_eV_(and_Mb)": {"r²SCAN, whole hole": "535.4 (1.27), 539.8 (0.84)", "r²SCAN, half a hole": "537.1 (1.12), 539.5 (1.13)", "LAK, whole hole": "535.3 (1.30), 540.0 (0.79)"}, "edge_eV": {"r²SCAN, whole hole": 533.3, "r²SCAN, half a hole": 533.43, "LAK, whole hole": 533.29}, "mean_energy_eV": {"r²SCAN, whole hole": 538.85, "r²SCAN, half a hole": 539.49, "LAK, whole hole": 538.8}}, "change_from_the_perfect_film_eV": {"edge": {"r²SCAN, whole hole": 1.61, "r²SCAN, half a hole": 1.92, "LAK, whole hole": 1.65}, "mean energy": {"r²SCAN, whole hole": 0.31, "r²SCAN, half a hole": 0.78, "LAK, whole hole": 0.31}}, "run_times": ["r²SCAN ground state, with core levels and field gradients, in VASP, 2 runs (168 to 169 atoms): 683 to 720 s each on 16 vCPUs (Intel Xeon).", "r²SCAN single point with a core hole, and its absorption at that density, in VASP, 2 runs (168 to 169 atoms): 1,890 to 2,416 s each on 16 vCPUs (AMD EPYC, Intel Xeon).", "r²SCAN single point with half a core hole, and its absorption at that density, in VASP, 2 runs (168 to 169 atoms): 2,034 to 3,028 s each on 16 vCPUs (AMD EPYC).", "LAK single point with a core hole, and its absorption at that density, in VASP, 2 runs (168 to 169 atoms): 2,521 to 6,612 s each on 16 vCPUs (AMD EPYC).", "LAK ground state, with core levels and field gradients, in VASP, 2 runs (168 to 169 atoms): 557 to 938 s each on 16 vCPUs (AMD EPYC, Intel Xeon)."]}